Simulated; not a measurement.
{"formula": "MgMnFeO4", "space_group": "P4_122", "property": "electric field gradients and quadrupole couplings", "method": {"name": "r²SCAN+U (U = 1.7 eV on Mn and 2.5 eV on Fe)", "program": "dft", "known_error": "In our tests on 74 crystals, none a known magnet or with a U, 83 quadrupole couplings lay typically 10% from the measured ones, but small ones can be far off, and in four salts with nearly degenerate d orbitals Fe's Mössbauer splittings were mostly 1.6 to 3 times too large."}, "notes": ["The gradients are for atoms at rest. Vzz is the tensor's principal value of largest size. A coupling is the size of eQVzz/h, for the isotope's tabulated quadrupole moment Q (Stone, IAEA, INDC(NDS)-0833, 2021). A site's number counts its element's sites in the structure's order.", "The gradients are those of the magnetic state, whose order, uneven filling of the orbitals or slight distortion can give a site a gradient or an asymmetry that the structure's symmetry forbids. Where it makes a site's atoms differ, the largest is given. An NQR line leaves out the hyperfine field of that order, which would split it.", "The remaining notes are on the crystal's structure and ground state.", "In our tests on oxides, the gap in r²SCAN with a U missed measured ones by 0.5 eV on average, and was about as often too wide as too narrow.", "r²SCAN+U can choose the wrong magnetic order, or give one to a crystal that really has none."], "caution": "Some of these results are doubtful; see the notes after them.", "structure": {"cell": {"a": 5.857, "c": 8.847}, "sites": [["Mg", "4c", 0.2453, 0.2453, 0.375], ["Mn", "4a", 0, 0.2525, 0], ["Fe", "4b", 0.5, 0.2485, 0], ["O", "8d", 0.0287, 0.2436, 0.7525], ["O", "8d", 0.2447, 0.482, 0.9885]], "relaxed_in": "r²SCAN+U (U = 1.7 eV on Mn and 2.5 eV on Fe)", "starting_structure": "a calculated one from the Open Quantum Materials Database"}, "values": {"sites": {"Mg": {"Vzz_1e21_V_per_m2": -0.25, "asymmetry": 0.54, "isotope": "25Mg", "quadrupole_coupling_size_MHz": 1.22, "highest_NQR_line_MHz": 0.348}, "Mn": {"Vzz_1e21_V_per_m2": -4.08, "asymmetry": 0.51, "Vzz_axis": "at 86° to its shortest bond (to O)", "isotope": "55Mn", "quadrupole_coupling_size_MHz": 32.6, "highest_NQR_line_MHz": 9.34}, "Fe": {"Vzz_1e21_V_per_m2": 5.35, "asymmetry": 0.64}, "O1": {"Vzz_1e21_V_per_m2": 3.36, "asymmetry": 0.31, "isotope": "17O", "quadrupole_coupling_size_MHz": 2.08, "highest_NQR_line_MHz": 0.613}, "O2": {"Vzz_1e21_V_per_m2": 2.16, "asymmetry": 0.8, "isotope": "17O", "quadrupole_coupling_size_MHz": 1.34, "highest_NQR_line_MHz": 0.365}}}, "ground_state": {"method": "r²SCAN+U", "program": "dft", "energy_above_hull_meV_per_atom": 37, "magnetic_order": "ferrimagnetic"}, "notes_on_the_results": {"notes": ["By Löwdin's projections, Mn's d orbitals hold 5.03 electrons, and dxy + dx²−y² − (dxz + dyz)/2 − dz² is −0.41, with z along the axis of Vzz. These counts move charge from anions to cations, so they compare only between sites with like neighbours, and to about 0.03 electron. A positive imbalance makes Vzz more positive, but uneven p orbitals, which aren't counted, often outweigh it.", "Where the asymmetry is near 1, Vzz's sign and axis say little.", "The remaining notes are on the crystal's structure and ground state.", "The electrons with a U may settle in several states, and this is the lowest that a search found in this cell."]}, "run_times": {"this_property": ["r²SCAN+U single point with electric field gradients (28 atoms, 150 k-points, spin-polarised): 55 s on 16 vCPUs (AMD EPYC).", "r²SCAN+U single point (28 atoms, 150 k-points, spin-polarised): 70 s on 16 vCPUs (AMD EPYC).", "Together these used 33 vCPU-minutes."]}}